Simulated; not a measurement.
{"formula": "C14H8AuFeN7", "space_group": "C2/m", "property": "Bader charges", "method": {"name": "r²SCAN+rVV10, with Bader's analysis of the density", "program": "our DFT code", "known_error": "In our tests on over 100 crystals, our DFT code's and VASP's mean charges of an element differed by 0.01 e in the median, and by about 0.3 e at most, in perchlorates, where our DFT code's match a calculation with all the electrons."}, "notes": ["Sites are numbered by element in the order of the structure's list, and are given only where an element's atoms differ by 0.05 e or more.", "A Bader charge is not an oxidation state: in a salt it's usually smaller, and in an alloy it also counts how the atoms share the space.", "Our own script averages the atoms' charges, and gives any maximum of the density on a bond between two like atoms of a non-metal or metalloid to those atoms.", "The values leave out spin–orbit coupling.", "The remaining notes are on the crystal's structure and ground state.", "The gap in r²SCAN+rVV10 is typically 20 to 30% too narrow, by our tests."], "structure": {"cell": {"a": 11.238, "b": 15.065, "c": 9.977, "beta": 124.3}, "sites": [["Fe", "4i", 0.2115, 0, 0.141], ["Au", "4i", 0.1813, 0, 0.6216], ["C", "4i", 0.188, 0, 0.4293], ["C", "4i", 0.1972, 0, 0.828], ["C", "8j", 0.0158, 0.3818, 0.6832], ["C", "8j", 0.0203, 0.223, 0.6859], ["C", "8j", 0.0576, 0.3017, 0.3631], ["C", "8j", 0.1116, 0.1762, 0.0759], ["C", "8j", 0.1692, 0.228, 0.7801], ["C", "8j", 0.235, 0.3108, 0.8228], ["N", "4g", 0, 0.2327, 0], ["N", "4i", 0.2046, 0, 0.3244], ["N", "4i", 0.2127, 0, 0.9533], ["N", "8j", 0.0711, 0.0905, 0.0484], ["N", "8j", 0.1592, 0.3885, 0.7745], ["H", "8j", 0.0331, 0.1589, 0.3471], ["H", "8j", 0.0445, 0.4429, 0.3551], ["H", "8j", 0.1742, 0.303, 0.4356], ["H", "8j", 0.2368, 0.1694, 0.8244]], "relaxed_in": "r²SCAN+rVV10", "starting_structure": "a measured one from the Crystallography Open Database"}, "values": {"mean_charges_e": {"Fe": 1.35, "Au": 0.29, "C": 0.41, "N": -1.15, "H": 0.08}, "charges_of_unlike_sites_e": {"C1": 0.82, "C2": 0.84, "C3": 0.55, "C4": -0.02, "C5": 0.0, "C6": 1.03, "C7": 0.0, "C8": 0.49, "N1": -1.22, "N2": -1.4, "N3": -1.4, "N4": -0.72, "N5": -1.27}, "mean_basin_volumes_Å3": {"Fe": 8.2, "Au": 31.8, "C": 10.3, "N": 14.1, "H": 6.5}}, "ground_state": {"method": "r²SCAN+rVV10", "program": "our DFT code", "energy_above_hull_meV_per_atom": 211, "magnetic_order": "none"}, "notes_on_the_results": {"notes": ["The basins leave out 4% of the cell, where the density is under 0.001 electrons per bohr³.", "The remaining notes are on the crystal's structure and ground state.", "Its volume ends 6% smaller than in the measured structure from which it began. The calculation leaves out thermal and zero-point expansion."]}, "run_times": {"this_property": ["Our DFT code, r²SCAN+rVV10 single point with Bader charges (62 atoms, 60 k-points): 49 s on 16 vCPUs (AMD EPYC)."]}}